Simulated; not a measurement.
{"material": "amorphous B₂Hf₂O₇ on GaP", "family": "amorphous insulators on silicon, germanium and other cubic channels", "design": {"channel": "GaP", "host": "Hf", "guest": "B", "share": 0.5, "nitrogen": 0}, "what": "one periodic stack of amorphous B₂Hf₂O₇ and GaP(001), with two interfaces", "formula": "Ga48Hf24B24O96P40", "method": "A stack is periodic, with two abrupt interfaces on GaP(001), and has no native oxide, interlayer, hydrogen or fixed charge. Both of the channel's faces end in Ga. The insulator has just enough extra anions to take the electrons of the faces' cut bonds. The insulator was melted and quenched between the faces by the learned potential PET-MAD, with every mass set to 25 u, under restraints that keep the channel whole, its back bonds free of anions, the anions apart and the film unpolarised. Then r²SCAN relaxed it for up to about eight steps at one k-point, with the channel's inner planes held, and lined up the two sides by the potentials at their atoms. The insulator's edges are medians over 6 cells of the glass alone, which PET-MAD quenched and r²SCAN relaxed. They are from PBE0 with 1/ε∞ of exact exchange, in one snapshot of PET-MAD's zero-point and 300 K vibrations. The channel's edges are HSE06's at r²SCAN's lattice, with the valence edge raised as spin–orbit coupling raises r²SCAN's. The code is our DFT code, but for the channel's lattice and spin–orbit shift and the glass's ε∞, which are VASP's.", "check_against_measurements": {"summary": "This method failed its check, against internal photoemission from one group on 12 channels and photoemission from seven groups on silicon. Between channels, a change in the insulator's conduction edge over the channel's valence edge was 0.68 eV off (root mean square), where 0.5 was allowed and predicting no change gives 0.70. A change of insulator was 0.69 eV off for electrons, against 0.64, and 0.87 for holes, against 0.92. Without silica, both were about twice as far off as predicting no change. Against internal photoemission, the conduction edges of insulators other than silica lay 0.5 eV too low on silicon, on average, and 0.5 eV too high on germanium. Barriers for holes were 0.7 eV too high on average, and Al₂O₃'s and HfO₂'s on silicon 0.9 to 2.3 eV too high. Nine of the alloy channels weren't compared, SiGe among them. The channel's gap, which the barrier for electrons subtracts, is unchecked, as are the density, the permittivity and the bonds.", "properties": {}}, "caveats": ["The potential feels no long-range field, and it sets where the ions near the interface end up, and so the interface's dipole. Melting eight pairs again in r²SCAN moved their mean barriers by up to 0.7 eV, and the standard errors leave that out.", "A stack has a gap if r²SCAN gives it over 0.3 eV at its one k-point. The others are averaged in, and the mean is unsound if they are the majority.", "By our own rule, a cell is partly crystallised if its cations' strongest Bragg peak is over half a perfect crystal's. Glassy ones have 0.15 to 0.4 of it, and some lie between.", "The hybrid's gaps of these glasses can miss those of real films by about 2 eV either way. Silica's is 9.9 eV against a measured 8.9 (Afanas'ev and Stesmans, 2000)."], "this_stack": {"electron_barrier_ev": 2.705, "hole_barrier_ev": 2.382, "r2scan_gap_at_one_k_point_ev": 2.332}, "mean_of_all_stacks": {"electron_barrier_ev": 2.254, "hole_barrier_ev": 2.831, "percent_with_a_gap": 100.0}, "partly_crystallised": false, "strongest_bragg_peak_of_the_cations": 0.18, "mean_atom_of_the_channel_faces": {"bonds_to_insulator_anions": 2.125, "bonds_to_insulator_cations": 0.0, "bonds_along_the_face": 0.0, "share_with_under_four_bonds": 0.0}, "largest_force_left_ev_angstrom": 0.074, "quench_ps": 13.8, "structure_from_learned_potential": {"lattice_angstrom": [[10.9, 0.0, 0.0], [0.0, 10.9, 0.0], [0.0, 0.0, 33.773]], "sites_fractional": [["Ga", 0.0255, 0.0241, 0.4034], ["Ga", 0.2376, 0.238, 0.3996], ["Ga", 0.0268, 0.5368, 0.4076], ["Ga", 0.2529, 0.7536, 0.3923], ["Ga", 0.4892, 0.0119, 0.3993], ["Ga", 0.7375, 0.2413, 0.4026], ["Ga", 0.4758, 0.4569, 0.4077], ["Ga", 0.7255, 0.7236, 0.4127], ["P", 0.1218, 0.3856, 0.3659], ["P", 0.3708, 0.1294, 0.3571], ["P", 0.1206, 0.8807, 0.3593], ["P", 0.3805, 0.6103, 0.3652], ["P", 0.6204, 0.3724, 0.3625], ["P", 0.8757, 0.1266, 0.3648], ["P", 0.6263, 0.8714, 0.3697], ["P", 0.8719, 0.6304, 0.3678], ["Ga", 0.9976, 0.2549, 0.3244], ["Ga", 0.2491, 0.9987, 0.3201], ["Ga", 0.9942, 0.7502, 0.3231], ["Ga", 0.249, 0.4979, 0.3229], ["Ga", 0.5013, 0.2516, 0.3206], ["Ga", 0.7523, 0.998, 0.3251], ["Ga", 0.5035, 0.7483, 0.325], ["Ga", 0.7512, 0.5019, 0.3244], ["P", 0.125, 0.125, 0.2824], ["P", 0.375, 0.375, 0.2824], ["P", 0.125, 0.625, 0.2824], ["P", 0.375, 0.875, 0.2824], ["P", 0.625, 0.125, 0.2824], ["P", 0.875, 0.375, 0.2824], ["P", 0.625, 0.625, 0.2824], ["P", 0.875, 0.875, 0.2824], ["Ga", 0.0, 0.0, 0.2421], ["Ga", 0.25, 0.25, 0.2421], ["Ga", 0.0, 0.5, 0.2421], ["Ga", 0.25, 0.75, 0.2421], ["Ga", 0.5, 0.0, 0.2421], ["Ga", 0.75, 0.25, 0.2421], ["Ga", 0.5, 0.5, 0.2421], ["Ga", 0.75, 0.75, 0.2421], ["P", 0.125, 0.375, 0.2017], ["P", 0.375, 0.125, 0.2017], ["P", 0.125, 0.875, 0.2017], ["P", 0.375, 0.625, 0.2017], ["P", 0.625, 0.375, 0.2017], ["P", 0.875, 0.125, 0.2017], ["P", 0.625, 0.875, 0.2017], ["P", 0.875, 0.625, 0.2017], ["Ga", 0.0, 0.25, 0.1614], ["Ga", 0.25, 0.0, 0.1614], ["Ga", 0.0, 0.75, 0.1614], ["Ga", 0.25, 0.5, 0.1614], ["Ga", 0.5, 0.25, 0.1614], ["Ga", 0.75, 0.0, 0.1614], ["Ga", 0.5, 0.75, 0.1614], ["Ga", 0.75, 0.5, 0.1614], ["P", 0.125, 0.125, 0.121], ["P", 0.375, 0.375, 0.121], ["P", 0.125, 0.625, 0.121], ["P", 0.375, 0.875, 0.121], ["P", 0.625, 0.125, 0.121], ["P", 0.875, 0.375, 0.121], ["P", 0.625, 0.625, 0.121], ["P", 0.875, 0.875, 0.121], ["Ga", 0.0097, 0.9923, 0.0801], ["Ga", 0.2533, 0.2452, 0.0805], ["Ga", 0.0073, 0.4958, 0.08], ["Ga", 0.2516, 0.7462, 0.0803], ["Ga", 0.5084, 0.9971, 0.0807], ["Ga", 0.7586, 0.2408, 0.08], ["Ga", 0.5056, 0.4949, 0.0818], ["Ga", 0.7573, 0.7465, 0.0818], ["P", 0.1324, 0.3707, 0.0398], ["P", 0.3847, 0.1217, 0.04], ["P", 0.1356, 0.8699, 0.036], ["P", 0.3817, 0.6203, 0.0429], ["P", 0.6346, 0.3716, 0.0411], ["P", 0.885, 0.1122, 0.0405], ["P", 0.6412, 0.8739, 0.0417], ["P", 0.888, 0.6303, 0.0398], ["Ga", 0.0177, 0.2296, 0.0021], ["Ga", 0.2984, 0.9675, 0.0003], ["Ga", 0.9851, 0.7712, 0.9952], ["Ga", 0.2666, 0.4918, 0.0019], ["Ga", 0.488, 0.2724, 0.003], ["Ga", 0.7718, 0.9839, 0.9975], ["Ga", 0.5185, 0.7398, 0.0072], ["Ga", 0.7447, 0.5163, 0.0055], ["O", 0.3464, 0.7015, 0.4715], ["Hf", 0.4733, 0.984, 0.5414], ["Hf", 0.081, 0.9024, 0.6905], ["B", 0.0013, 0.2864, 0.8502], ["O", 0.2509, 0.9385, 0.7067], ["O", 0.0729, 0.8429, 0.8602], ["O", 0.449, 0.936, 0.8596], ["O", 0.3176, 0.9294, 0.5647], ["B", 0.1277, 0.7237, 0.7513], ["B", 0.8467, 0.4387, 0.4577], ["O", 0.9578, 0.4943, 0.455], ["O", 0.4537, 0.6977, 0.5742], ["O", 0.5343, 0.8608, 0.6787], ["O", 0.6703, 0.6686, 0.5548], ["O", 0.877, 0.8802, 0.9687], ["B", 0.54, 0.9141, 0.7163], ["O", 0.1379, 0.0495, 0.777], ["O", 0.1759, 0.1522, 0.6483], ["O", 0.1791, 0.5948, 0.97], ["O", 0.513, 0.6393, 0.5096], ["O", 0.9826, 0.7609, 0.669], ["O", 0.7038, 0.199, 0.8793], ["O", 0.2255, 0.92, 0.471], ["O", 0.8407, 0.9394, 0.871], ["Hf", 0.8226, 0.7113, 0.5259], ["O", 0.3934, 0.0584, 0.449], ["B", 0.127, 0.6381, 0.937], ["O", 0.3724, 0.543, 0.9068], ["O", 0.5687, 0.7601, 0.9187], ["B", 0.1531, 0.0569, 0.9471], ["O", 0.2918, 0.7717, 0.6436], ["O", 0.4517, 0.5993, 0.6984], ["B", 0.5865, 0.1196, 0.944], ["O", 0.6211, 0.2421, 0.8077], ["Hf", 0.0842, 0.8886, 0.8043], ["O", 0.4475, 0.8717, 0.7414], ["B", 0.6301, 0.6463, 0.8173], ["O", 0.5174, 0.2259, 0.9508], ["O", 0.3966, 0.1466, 0.722], ["O", 0.6728, 0.0893, 0.9707], ["O", 0.7001, 0.0085, 0.823], ["O", 0.3642, 0.3217, 0.4295], ["O", 0.0525, 0.2787, 0.745], ["O", 0.9232, 0.9253, 0.4331], ["O", 0.1794, 0.6789, 0.5362], ["O", 0.545, 0.7337, 0.8096], ["B", 0.8095, 0.2612, 0.8725], ["Hf", 0.5939, 0.1747, 0.7522], ["O", 0.9633, 0.1617, 0.6306], ["O", 0.3536, 0.8832, 0.4147], ["O", 0.547, 0.0446, 0.9137], ["Hf", 0.1161, 0.5604, 0.8332], ["O", 0.0641, 0.9695, 0.6334], ["O", 0.0822, 0.3736, 0.8651], ["O", 0.9752, 0.0441, 0.7078], ["O", 0.8538, 0.3417, 0.677], ["B", 0.3174, 0.9549, 0.4467], ["O", 0.6637, 0.1606, 0.6571], ["B", 0.2982, 0.6275, 0.8878], ["O", 0.2743, 0.8772, 0.7995], ["O", 0.7981, 0.9657, 0.6434], ["O", 0.0359, 0.7272, 0.9424], ["O", 0.9995, 0.2671, 0.81], ["Hf", 0.9674, 0.8782, 0.9061], ["Hf", 0.3893, 0.7831, 0.8324], ["O", 0.4824, 0.8532, 0.5002], ["Hf", 0.4866, 0.2221, 0.4639], ["Hf", 0.3659, 0.7546, 0.6961], ["B", 0.6434, 0.5077, 0.459], ["B", 0.0685, 0.6804, 0.5589], ["B", 0.8328, 0.6463, 0.8496], ["O", 0.7909, 0.7748, 0.4627], ["O", 0.1626, 0.6097, 0.8982], ["O", 0.8137, 0.501, 0.9538], ["B", 0.8152, 0.9794, 0.8335], ["O", 0.1375, 0.1289, 0.4239], ["O", 0.5682, 0.3377, 0.7302], ["O", 0.3316, 0.7584, 0.8925], ["O", 0.2685, 0.9983, 0.9462], ["O", 0.8331, 0.6972, 0.626], ["O", 0.7988, 0.6677, 0.8883], ["B", 0.4471, 0.7333, 0.4926], ["O", 0.4861, 0.1529, 0.5169], ["O", 0.559, 0.4113, 0.4589], ["O", 0.9869, 0.7928, 0.4871], ["O", 0.0617, 0.0197, 0.9228], ["O", 0.8147, 0.3313, 0.4409], ["O", 0.4645, 0.2693, 0.8698], ["B", 0.106, 0.3796, 0.9074], ["B", 0.9015, 0.6649, 0.6579], ["B", 0.8151, 0.4583, 0.6718], ["O", 0.8556, 0.8544, 0.5567], ["O", 0.6159, 0.0064, 0.7238], ["O", 0.7543, 0.5063, 0.4793], ["Hf", 0.6086, 0.996, 0.6391], ["O", 0.0456, 0.8219, 0.7465], ["O", 0.1369, 0.139, 0.977], ["Hf", 0.5569, 0.095, 0.8473], ["O", 0.6945, 0.4839, 0.6643], ["O", 0.5872, 0.4502, 0.9076], ["O", 0.2959, 0.6156, 0.8435], ["O", 0.6296, 0.627, 0.9828], ["Hf", 0.347, 0.1788, 0.6652], ["O", 0.1234, 0.6919, 0.7909], ["O", 0.7898, 0.17, 0.7395], ["O", 0.6188, 0.5963, 0.4309], ["O", 0.5935, 0.53, 0.8255], ["O", 0.7538, 0.6744, 0.8191], ["O", 0.0847, 0.752, 0.5915], ["O", 0.1235, 0.4392, 0.79], ["O", 0.1382, 0.6643, 0.4267], ["O", 0.2103, 0.6937, 0.7242], ["Hf", 0.9097, 0.8573, 0.6127], ["Hf", 0.2872, 0.7695, 0.5865], ["Hf", 0.3215, 0.0181, 0.758], ["O", 0.4132, 0.3424, 0.6563], ["Hf", 0.1711, 0.7475, 0.4796], ["O", 0.9662, 0.6219, 0.5471], ["B", 0.0656, 0.3369, 0.7794], ["O", 0.4383, 0.066, 0.6344], ["O", 0.3866, 0.3923, 0.9796], ["O", 0.7999, 0.3816, 0.861], ["B", 0.9082, 0.4134, 0.9516], ["Hf", 0.5328, 0.4425, 0.6853], ["O", 0.4205, 0.8558, 0.9803], ["O", 0.9156, 0.992, 0.8061], ["O", 0.8983, 0.3181, 0.9764], ["O", 0.929, 0.2144, 0.8739], ["B", 0.5476, 0.6678, 0.5486], ["B", 0.0691, 0.1016, 0.6357], ["Hf", 0.6651, 0.6071, 0.9229], ["Hf", 0.4057, 0.3698, 0.9177], ["Hf", 0.8348, 0.1631, 0.6734], ["B", 0.9055, 0.8379, 0.4597], ["O", 0.9478, 0.6077, 0.842], ["O", 0.8992, 0.555, 0.6766], ["O", 0.6078, 0.1479, 0.4273], ["O", 0.5971, 0.9635, 0.5811], ["Hf", 0.442, 0.885, 0.9193], ["O", 0.4615, 0.0823, 0.7936], ["O", 0.2165, 0.3449, 0.9193], ["Hf", 0.618, 0.3709, 0.8504], ["Hf", 0.956, 0.1281, 0.7604], ["O", 0.0092, 0.43, 0.9279]]}, "structure_after_r2scan": {"lattice_angstrom": [[10.9, 0.0, 0.0], [0.0, 10.9, 0.0], [0.0, 0.0, 33.773]], "sites_fractional": [["Ga", 0.0229, 0.0244, 0.4031], ["Ga", 0.236, 0.2391, 0.3989], ["Ga", 0.0236, 0.5373, 0.4067], ["Ga", 0.2555, 0.7535, 0.394], ["Ga", 0.4892, 0.0149, 0.3996], ["Ga", 0.7347, 0.2416, 0.4026], ["Ga", 0.4726, 0.4575, 0.4066], ["Ga", 0.7204, 0.7242, 0.4112], ["P", 0.1198, 0.3868, 0.3653], ["P", 0.3702, 0.1298, 0.3567], ["P", 0.1208, 0.8796, 0.36], ["P", 0.3792, 0.6109, 0.3648], ["P", 0.6187, 0.3726, 0.3621], ["P", 0.8738, 0.1279, 0.3644], ["P", 0.6241, 0.8732, 0.369], ["P", 0.8693, 0.6311, 0.3671], ["Ga", 0.9973, 0.2545, 0.3242], ["Ga", 0.2481, 0.9978, 0.3205], ["Ga", 0.9944, 0.7502, 0.3233], ["Ga", 0.2483, 0.4982, 0.3227], ["Ga", 0.501, 0.2512, 0.3204], ["Ga", 0.7514, 0.9979, 0.3249], ["Ga", 0.5024, 0.7488, 0.3248], ["Ga", 0.7504, 0.5012, 0.3243], ["P", 0.125, 0.125, 0.2824], ["P", 0.375, 0.375, 0.2824], ["P", 0.125, 0.625, 0.2824], ["P", 0.375, 0.875, 0.2824], ["P", 0.625, 0.125, 0.2824], ["P", 0.875, 0.375, 0.2824], ["P", 0.625, 0.625, 0.2824], ["P", 0.875, 0.875, 0.2824], ["Ga", 0.0, 0.0, 0.2421], ["Ga", 0.25, 0.25, 0.2421], ["Ga", 0.0, 0.5, 0.2421], ["Ga", 0.25, 0.75, 0.2421], ["Ga", 0.5, 0.0, 0.2421], ["Ga", 0.75, 0.25, 0.2421], ["Ga", 0.5, 0.5, 0.2421], ["Ga", 0.75, 0.75, 0.2421], ["P", 0.125, 0.375, 0.2017], ["P", 0.375, 0.125, 0.2017], ["P", 0.125, 0.875, 0.2017], ["P", 0.375, 0.625, 0.2017], ["P", 0.625, 0.375, 0.2017], ["P", 0.875, 0.125, 0.2017], ["P", 0.625, 0.875, 0.2017], ["P", 0.875, 0.625, 0.2017], ["Ga", 0.0, 0.25, 0.1614], ["Ga", 0.25, 0.0, 0.1614], ["Ga", 0.0, 0.75, 0.1614], ["Ga", 0.25, 0.5, 0.1614], ["Ga", 0.5, 0.25, 0.1614], ["Ga", 0.75, 0.0, 0.1614], ["Ga", 0.5, 0.75, 0.1614], ["Ga", 0.75, 0.5, 0.1614], ["P", 0.125, 0.125, 0.121], ["P", 0.375, 0.375, 0.121], ["P", 0.125, 0.625, 0.121], ["P", 0.375, 0.875, 0.121], ["P", 0.625, 0.125, 0.121], ["P", 0.875, 0.375, 0.121], ["P", 0.625, 0.625, 0.121], ["P", 0.875, 0.875, 0.121], ["Ga", 0.005, 0.9959, 0.0798], ["Ga", 0.2496, 0.2479, 0.0799], ["Ga", 0.0038, 0.4972, 0.0799], ["Ga", 0.2475, 0.7494, 0.0804], ["Ga", 0.5032, 0.0009, 0.0807], ["Ga", 0.7547, 0.2441, 0.0799], ["Ga", 0.5018, 0.4978, 0.0818], ["Ga", 0.7537, 0.7492, 0.0819], ["P", 0.1247, 0.3701, 0.0386], ["P", 0.3791, 0.1243, 0.0389], ["P", 0.1282, 0.872, 0.0359], ["P", 0.3749, 0.6219, 0.0429], ["P", 0.6276, 0.3739, 0.0406], ["P", 0.8764, 0.1135, 0.0399], ["P", 0.6335, 0.8758, 0.0423], ["P", 0.8817, 0.6311, 0.0399], ["Ga", 0.007, 0.2293, 0.0003], ["Ga", 0.2874, 0.9712, 0.9995], ["Ga", 0.9753, 0.7734, 0.9956], ["Ga", 0.2568, 0.4964, 0.0017], ["Ga", 0.4805, 0.2769, 0.0017], ["Ga", 0.758, 0.9863, 0.9974], ["Ga", 0.5083, 0.7449, 0.0073], ["Ga", 0.7347, 0.5211, 0.0055], ["O", 0.3361, 0.704, 0.4671], ["Hf", 0.4577, 0.9876, 0.5386], ["Hf", 0.0446, 0.9153, 0.6916], ["B", 0.976, 0.2943, 0.8518], ["O", 0.2151, 0.9574, 0.7058], ["O", 0.0307, 0.8301, 0.8587], ["O", 0.4202, 0.9431, 0.8593], ["O", 0.3013, 0.9361, 0.5617], ["B", 0.0849, 0.7382, 0.7497], ["B", 0.8434, 0.4412, 0.4569], ["O", 0.9548, 0.4963, 0.454], ["O", 0.4386, 0.7048, 0.57], ["O", 0.503, 0.8654, 0.6798], ["O", 0.6561, 0.6709, 0.5519], ["O", 0.8586, 0.8757, 0.9695], ["B", 0.5034, 0.9263, 0.7159], ["O", 0.1018, 0.059, 0.7777], ["O", 0.1434, 0.1678, 0.6463], ["O", 0.1779, 0.5997, 0.9679], ["O", 0.5007, 0.6415, 0.5061], ["O", 0.9529, 0.7734, 0.6678], ["O", 0.6799, 0.2067, 0.8805], ["O", 0.2157, 0.9207, 0.4675], ["O", 0.8135, 0.954, 0.8733], ["Hf", 0.8101, 0.7132, 0.5239], ["O", 0.3853, 0.0634, 0.4483], ["B", 0.1141, 0.6403, 0.9367], ["O", 0.3501, 0.5424, 0.9001], ["O", 0.5502, 0.7606, 0.9173], ["B", 0.1334, 0.0454, 0.9457], ["O", 0.2783, 0.7771, 0.641], ["O", 0.4075, 0.6084, 0.7014], ["B", 0.5714, 0.1209, 0.9431], ["O", 0.5943, 0.2504, 0.8085], ["Hf", 0.0494, 0.895, 0.805], ["O", 0.4106, 0.8862, 0.7415], ["B", 0.6057, 0.6593, 0.8192], ["O", 0.5067, 0.2299, 0.9497], ["O", 0.3572, 0.163, 0.7243], ["O", 0.6586, 0.0876, 0.9692], ["O", 0.6693, 0.0158, 0.8248], ["O", 0.3617, 0.325, 0.4277], ["O", 0.0114, 0.2889, 0.7457], ["O", 0.9125, 0.9298, 0.4313], ["O", 0.169, 0.6846, 0.535], ["O", 0.5132, 0.7358, 0.8083], ["B", 0.7871, 0.2667, 0.8748], ["Hf", 0.5573, 0.1866, 0.7536], ["O", 0.9278, 0.1742, 0.6327], ["O", 0.3535, 0.8885, 0.4134], ["O", 0.526, 0.0461, 0.9134], ["Hf", 0.0839, 0.5715, 0.8322], ["O", 0.0315, 0.9833, 0.6341], ["O", 0.0601, 0.38, 0.8655], ["O", 0.9401, 0.0587, 0.7087], ["O", 0.8161, 0.364, 0.6799], ["B", 0.3118, 0.9586, 0.4452], ["O", 0.645, 0.1675, 0.6542], ["B", 0.2738, 0.6309, 0.8843], ["O", 0.2385, 0.8861, 0.8], ["O", 0.7639, 0.9526, 0.6407], ["O", 0.0223, 0.7261, 0.9436], ["O", 0.968, 0.2756, 0.8116], ["Hf", 0.9312, 0.8681, 0.9066], ["Hf", 0.36, 0.7926, 0.8309], ["O", 0.4702, 0.8558, 0.497], ["Hf", 0.4822, 0.2258, 0.4632], ["Hf", 0.3319, 0.7672, 0.6956], ["B", 0.6398, 0.5093, 0.4577], ["B", 0.0561, 0.6898, 0.5571], ["B", 0.8118, 0.6664, 0.8528], ["O", 0.7824, 0.7783, 0.461], ["O", 0.1412, 0.613, 0.8969], ["O", 0.8016, 0.5048, 0.9538], ["B", 0.7847, 0.9894, 0.8359], ["O", 0.1342, 0.1311, 0.4225], ["O", 0.5333, 0.3489, 0.7312], ["O", 0.3113, 0.7603, 0.8908], ["O", 0.2525, 0.9917, 0.945], ["O", 0.8241, 0.6949, 0.6206], ["O", 0.801, 0.6953, 0.8932], ["B", 0.4361, 0.7358, 0.489], ["O", 0.478, 0.1571, 0.5157], ["O", 0.5569, 0.4122, 0.4577], ["O", 0.979, 0.7972, 0.4849], ["O", 0.0434, 0.001, 0.9226], ["O", 0.8118, 0.3334, 0.4402], ["O", 0.444, 0.2765, 0.8704], ["B", 0.09, 0.3861, 0.9073], ["B", 0.8753, 0.6754, 0.6565], ["B", 0.7749, 0.4801, 0.6746], ["O", 0.8374, 0.8595, 0.5533], ["O", 0.5758, 0.0235, 0.7215], ["O", 0.7508, 0.5105, 0.4779], ["Hf", 0.5825, 0.0023, 0.6399], ["O", 0.0016, 0.8372, 0.7474], ["O", 0.1192, 0.1322, 0.9745], ["Hf", 0.5268, 0.1037, 0.8485], ["O", 0.6543, 0.5032, 0.6667], ["O", 0.5702, 0.4648, 0.9074], ["O", 0.2643, 0.6268, 0.8399], ["O", 0.6201, 0.6335, 0.9824], ["Hf", 0.3124, 0.1878, 0.6666], ["O", 0.0858, 0.6993, 0.7885], ["O", 0.7547, 0.1809, 0.741], ["O", 0.6149, 0.5961, 0.4289], ["O", 0.5846, 0.5376, 0.8241], ["O", 0.7204, 0.7057, 0.8278], ["O", 0.0699, 0.766, 0.5887], ["O", 0.0886, 0.4482, 0.7898], ["O", 0.1323, 0.6648, 0.4255], ["O", 0.1639, 0.719, 0.7203], ["Hf", 0.8875, 0.8637, 0.6103], ["Hf", 0.2728, 0.7765, 0.584], ["Hf", 0.2857, 0.0308, 0.7589], ["O", 0.3821, 0.3503, 0.6571], ["Hf", 0.1608, 0.7491, 0.4782], ["O", 0.956, 0.6282, 0.5449], ["B", 0.0286, 0.3459, 0.7803], ["O", 0.411, 0.0743, 0.6392], ["O", 0.3779, 0.3984, 0.979], ["O", 0.78, 0.3872, 0.8626], ["B", 0.8958, 0.4174, 0.9519], ["Hf", 0.4933, 0.4555, 0.6873], ["O", 0.4111, 0.8593, 0.9799], ["O", 0.8831, 0.0007, 0.8077], ["O", 0.8861, 0.3193, 0.9756], ["O", 0.907, 0.2211, 0.8763], ["B", 0.5338, 0.6716, 0.5452], ["B", 0.0353, 0.115, 0.6364], ["Hf", 0.6557, 0.6166, 0.9236], ["Hf", 0.3874, 0.3772, 0.9174], ["Hf", 0.8053, 0.1874, 0.6764], ["B", 0.8967, 0.842, 0.4579], ["O", 0.9109, 0.6059, 0.8398], ["O", 0.8586, 0.5759, 0.6797], ["O", 0.6033, 0.148, 0.4265], ["O", 0.5687, 0.9728, 0.5817], ["Hf", 0.4208, 0.8861, 0.9186], ["O", 0.4285, 0.093, 0.7945], ["O", 0.1999, 0.3478, 0.9186], ["Hf", 0.599, 0.3797, 0.8509], ["Hf", 0.9204, 0.1356, 0.7624], ["O", 0.9977, 0.4384, 0.9292]]}, "definitions": "The barrier for holes is the channel's valence edge less the insulator's, and that for electrons is the insulator's conduction edge less the channel's. By our own rule, the glass's valence edge passes over one filled level for every 20 anions, which in oxides usually puts it 0.2 to 0.7 eV under the highest, and with nitrogen can put it further. Its conduction edge passes over up to as many empty levels that are spread over fewer than ten atoms.", "run_times": ["r²SCAN and HSE06 on the channel's crystal in our DFT code (8 atoms): 15 s on 16 vCPUs (AMD EPYC).", "melt, quench and vibrations of the glass with PET-MAD, 6 runs (110 atoms): 899 to 1,088 s each on 4 vCPUs (Intel Xeon).", "r²SCAN relaxation of the glass in our DFT code, 6 runs (110 atoms): 247 to 1,365 s each on 16 vCPUs (AMD EPYC, Intel Xeon).", "levels of the glass in our DFT code, once with HSE06 and twice with dielectric-dependent PBE0, 6 runs (110 atoms): 320 to 625 s each on 16 vCPUs (AMD EPYC, Intel Xeon).", "melt and quench of the insulator on the channel with PET-MAD, 10 runs (232 atoms): 1,276 to 3,307 s each on 16 vCPUs (AMD EPYC).", "r²SCAN relaxation of the stack in our DFT code, 10 runs (232 atoms): 201 to 681 s each on 16 vCPUs (AMD EPYC, Intel Xeon)."]}